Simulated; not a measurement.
{"formula": "Sc3ZrO", "space_group": "Cm", "property": "Bader charges", "method": {"name": "r²SCAN, with Bader's analysis of the density", "program": "our DFT code", "known_error": "In our tests on over 100 crystals, our DFT code's and VASP's mean charges of an element differed by 0.01 e in the median, and by about 0.3 e at most, in perchlorates, where our DFT code's match a calculation with all the electrons."}, "notes": ["Sites are numbered by element in the order of the structure's list, and are given only where an element's atoms differ by 0.05 e or more.", "A Bader charge is not an oxidation state: in a salt it's usually smaller, and in an alloy it also counts how the atoms share the space.", "Our own script averages the atoms' charges, and gives any maximum of the density on a bond between two like atoms of a non-metal or metalloid to those atoms.", "Electrons between the atoms, as in an electride, count as an atom's unless the density has a maximum there.", "The remaining notes are on the crystal's structure and ground state.", "r²SCAN can give a metal moments that are too large, or that the real one lacks, and can choose the wrong order."], "values": {"mean_charges_e": {"Sc": 1.06, "Zr": -1.65, "O": -1.54}, "charges_of_unlike_sites_e": {"Sc1": 1.12, "Sc2": 0.86, "Sc3": 1.08, "Sc4": 1.12, "Zr1": -1.72, "Zr2": -1.57}, "mean_basin_volumes_Å3": {"Sc": 15.2, "Zr": 38.7, "O": 11.8}}, "structure": {"cell": {"a": 10.369, "b": 6.43, "c": 5.758, "beta": 90.08}, "sites": [["Sc", "2a", 0, 0, 0], ["Sc", "2a", 0.2385, 0, 0.6424], ["Sc", "4b", 0.0004, 0.2483, 0.4583], ["Sc", "4b", 0.2515, 0.2514, 0.1649], ["Zr", "2a", 0.5039, 0, 0.9431], ["Zr", "2a", 0.7605, 0, 0.6494], ["O", "2a", 0.1305, 0, 0.3104], ["O", "2a", 0.8724, 0, 0.3078]], "relaxed_in": "r²SCAN", "starting_structure": "a calculated one from the Alexandria database"}, "ground_state": {"method": "r²SCAN", "program": "our DFT code", "energy_above_hull_meV_per_atom": 34, "magnetic_order": "antiferromagnetic"}, "run_times": {"this_property": ["Our DFT code, r²SCAN single point with Bader charges (20 atoms, 240 k-points, spin-polarised): 12 min on 16 vCPUs (AMD EPYC)."]}}